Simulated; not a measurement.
{"formula": "RbK2Mg2F7", "space_group": "I4/mmm", "property": "orbital make-up of the electronic states", "method": {"name": "r²SCAN, with Löwdin's projections of the states", "program": "our DFT code", "known_error": "In our tests on 61 crystals, our DFT code and VASP agreed within 0.05 eV on a centre and 1 point on a share nine times in ten, but another choice of orbitals often changes a share by 10 to 60% of itself, and typically moves a centre by 0.1 eV, or by 0.3 for an early metal's d and 0.7 for a metal's p."}, "notes": ["Our DFT code projects the states on free atoms' orbitals, made orthogonal by Löwdin's method, and our own script averages over energy, so counts and shares are approximate.", "A shell's centre is the mean energy of the middle 80% of its filled states, over all its element's atoms, and its marks are the means around their 10% and 90% points. Its count includes its share of the bonds, so a formally empty shell has one too.", "What a shell has below the lowest energy that is counted, as in the 2s bands of N, O and F, is left out, so its count can be short.", "Energies are from the valence-band top, and states are counted down to −12 eV, or −17 for Rb 4p and K 3p. A shell may have gaps between its marks, so its centre is a mean and needn't be a level. Weight in a distant band can pull a mark far out, and the centre too.", "The shares of the highest filled and the lowest empty state are means over any states that are degenerate with them. Those within 0.3 eV can differ, since a flatter band nearby can outweigh that state.", "These states are calculated without spin–orbit coupling, which would split Rb 4p.", "The remaining notes are on the crystal's structure and ground state.", "The gap of a halide in r²SCAN is typically 25 to 35% too narrow, by our tests."], "caution": "Some of these results are doubtful; see the notes after them.", "values": {"filled_shells": {"Rb 4p": {"electrons_per_atom": 6.0, "centre_eV": -6.45, "lower_mark_eV": -6.6, "upper_mark_eV": -5.4}, "K 3p": {"electrons_per_atom": 6.0, "centre_eV": -9.47, "lower_mark_eV": -9.6, "upper_mark_eV": -9.4}, "F 2p": {"electrons_per_atom": 5.8, "centre_eV": -1.03, "lower_mark_eV": -2.4, "upper_mark_eV": -0.2}}, "shares_within_0.3_eV_of_the_valence_band_top_percent": {"F 2p": 99, "the rest": 1}, "shares_within_0.3_eV_of_the_conduction_band_bottom_percent": {"F 2p": 2, "the rest": 98}, "shares_of_the_highest_filled_state_percent": {"F 2p": 99, "the rest": 1}, "shares_of_the_lowest_empty_state_percent": {"F 2p": 1, "the rest": 99}}, "structure": {"cell": {"a": 4.008, "c": 21.231}, "sites": [["Rb", "2a", 0, 0, 0], ["K", "4e", 0, 0, 0.1866], ["Mg", "4e", 0, 0, 0.4033], ["F", "2b", 0, 0, 0.5], ["F", "4e", 0, 0, 0.3099], ["F", "8g", 0, 0.5, 0.0969]], "relaxed_in": "r²SCAN", "starting_structure": "a calculated one, made by putting other elements into a structure from the Materials Project or the Crystallography Open Database and relaxing it with the learned potential PET-OMat"}, "ground_state": {"method": "r²SCAN", "program": "our DFT code", "energy_above_hull_meV_per_atom": 8, "magnetic_order": "none"}, "notes_on_the_results": {"notes": ["The highest energy at which Rb 4p holds most of the states is −6.14 eV, and the next band begins 2.50 eV above that. The highest energy at which K 3p holds most of the states is −9.34 eV, and the next band begins 2.55 eV above that.", "The rest of the states lies in shells that aren't named, such as most elements' outer s, or in no orbital, as between the atoms. At the conduction-band bottom it is so large that the named shells are a poor description. Most metals' empty p shells aren't projected on, so their neighbours' counts and shares take in part of that weight."]}, "run_times": {"this_property": ["Our DFT code, r²SCAN single point with density of states (12 atoms, 7×7×7 k-mesh, 14×14×14 k-mesh for the density of states): 17 s on 16 vCPUs (Intel Xeon)."]}}